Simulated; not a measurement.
{"formula": "YNi2Al", "space_group": "Pmmn", "property": "orbital make-up of the electronic states", "method": {"name": "r²SCAN, with Löwdin's projections of the states", "program": "our DFT code", "known_error": "In our tests on 61 crystals, our DFT code and VASP agreed within 0.05 eV on a centre and 1 point on a share nine times in ten, but another choice of orbitals often changes a share by 10 to 60% of itself, and typically moves a centre by 0.1 eV, or by 0.3 for an early metal's d and 0.7 for a metal's p."}, "notes": ["Our DFT code projects the states on free atoms' orbitals, made orthogonal by Löwdin's method, and our own script averages over energy, so counts and shares are approximate.", "A shell's centre is the mean energy of the middle 80% of its filled states, over all its element's atoms, and its marks are the means around their 10% and 90% points. Its count includes its share of the bonds, so a formally empty shell has one too.", "Energies are from the Fermi level, and states are counted down to −12 eV, or −17 for Y 4d and Al 3p. A shell may have gaps between its marks, so its centre is a mean and needn't be a level. Weight in a distant band can pull a mark far out, and the centre too.", "Densities of states are of both spins, and are converged to about 5%, except beside narrow peaks and in dips. Those at the Fermi level are averaged over about 0.1 eV, so beside a steep edge they take in its tail.", "The rest of the states lies in shells that aren't named, such as most elements' outer s, or in no orbital, as between the atoms. Most metals' empty p shells aren't projected on, so their neighbours' counts and shares take in part of that weight.", "The d shell of Y is wide enough to take in part of the neighbours' states, so its weight in the filled states and at the Fermi level can be too high."], "caution": "The crystal's structure or ground state is in some doubt; see the notes after the results.", "values": {"filled_shells": {"Y 4d": {"electrons_per_atom": 2.1, "centre_eV": -2.48, "lower_mark_eV": -5.5, "upper_mark_eV": -0.5}, "Ni 3d": {"electrons_per_atom": 8.9, "centre_eV": -1.99, "lower_mark_eV": -3.3, "upper_mark_eV": -1.0}, "Al 3p": {"electrons_per_atom": 2.5, "centre_eV": -3.0, "lower_mark_eV": -5.3, "upper_mark_eV": -0.6}}, "states_at_the_fermi_level_per_eV_per_atom": 0.61, "mean_states_per_eV_per_atom_in_ranges_from_the_fermi_level": {"−1.5 to 0 eV": 1.2, "−0.3 to 0 eV": 0.48, "0 to 0.3 eV": 0.78, "0 to 1.5 eV": 0.64}, "shares_at_the_fermi_level_percent": {"Ni 3d": 39, "Y 4d": 25, "Al 3p": 20, "the rest": 15}, "states_at_the_fermi_level_per_eV_per_atom_of_its_element": {"Y 4d": 0.61, "Ni 3d": 0.48, "Al 3p": 0.49}}, "structure": {"origin_choice": 2, "cell": {"a": 4.126, "b": 6.331, "c": 5.111}, "sites": [["Y", "2a", 0.25, 0.25, 0.1524], ["Ni", "4e", 0.25, 0.0521, 0.6369], ["Al", "2b", 0.25, 0.75, 0.3448]], "relaxed_in": "r²SCAN", "starting_structure": "a calculated one from the Alexandria database"}, "ground_state": {"method": "r²SCAN", "program": "our DFT code", "energy_above_hull_meV_per_atom": 37, "magnetic_order": "none"}, "notes_on_the_results": {"notes": ["Within 1.5 eV of the Fermi level the density of states, per eV and atom and averaged over about 0.1 eV, is highest (2.62) at −1.25 eV. It stays above half of that from −2.03 to −1.02 eV, which reaches beyond those 1.5 eV. Within 1.5 eV of the Fermi level it is lowest (0.44) at −0.15 eV.", "The remaining notes are on the crystal's structure and ground state.", "Another structure of this formula, one built by analogy with a form of YPd₂Al, in space group P6_3/mmc, lies 32 meV per atom below the crystal."]}, "run_times": {"this_property": ["Our DFT code, r²SCAN single point with density of states (8 atoms, 378 k-points, 2,288-point k-mesh for the density of states): 11 s on 16 vCPUs (AMD EPYC)."]}}